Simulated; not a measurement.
{"formula": "HfMnGe", "space_group": "P4/nmm", "property": "relaxed structure and formation energy", "method": {"name": "r²SCAN", "program": "dft", "known_error": "On magnetic metals in our tests, it missed measured formation enthalpies by 0.08 eV per atom and volumes by 2% on average. Its competing phases and elements may have used any of our builds. Put on one zero, their energies agreed within 0.13 meV per atom in nine of ten, but about one magnetic run in fifty ended in another state."}, "notes": ["A learned potential took the relaxation's first steps, and DFT finished it. No distortion of lower symmetry was looked for, except any that an order of spins or orbitals brings, so the crystal may be unstable against one.", "The values with spin–orbit coupling rest on a further run, with no atom moved and the spins started along c. All the others leave it out.", "The hull is built from a list of measured and predicted phases of these elements, in the same method. Most of those were relaxed by a learned potential and then loosely by DFT, which in a few left the potential's cell as it was.", "In our tests the cohesive energies of 22 transition metals missed by 0.4 eV per atom on average, and a compound carries its elements' errors in proportion.", "The states at the Fermi level are averaged over about 0.1 eV.", "The formation energy is relative to hcp Hf, antiferromagnetic δ-Mn (lower in r²SCAN than its usual form) and diamond Ge.", "r²SCAN can give a metal moments that are too large, or that the real one lacks, and can choose the wrong order.", "r²SCAN's large moments on Mn made several metals' volumes over 5% too large in our tests."], "caution": "Some of these results are doubtful; see the notes after them.", "values": {"formation_energy_eV_per_atom": -0.579, "energy_above_hull_meV_per_atom": 53, "cohesive_energy_eV_per_atom": 5.07, "band_gap_eV": 0.0, "states_at_fermi_level_per_eV_per_atom": 0.57, "unenhanced_sommerfeld_coefficient_mJ_per_K2_per_mol_of_atoms": 1.35, "density_g_per_cm3": 10.12, "volume_Å3_per_atom": 16.75, "magnetic_order": "ferromagnetic", "kind_of_order_is_decided_in_this_method": false, "net_moment_μB_per_formula_unit": 3.22, "formation_energy_with_spin_orbit_eV_per_atom": -0.58, "band_gap_with_spin_orbit_eV": 0.0, "states_at_fermi_level_with_spin_orbit_per_eV_per_atom": 0.56, "dimensions_of_bonding": 3, "is_polar": false, "nearest_neighbours_Å": {"Mn–Ge": 2.6, "Hf–Ge": 2.76}, "neighbours": {"Hf": "5 Ge (1 at 2.76 and 4 at 2.77 Å), 4 Mn at 3.05 Å and 4 Hf at 3.45 Å", "Mn": "4 Ge at 2.60 Å, 4 Mn at 2.70 Å and 4 Hf at 3.05 Å [cuboctahedron]", "Ge": "4 Mn at 2.60 Å and 5 Hf (1 at 2.76 and 4 at 2.77 Å)"}, "shortest_distances_of_other_pairs_Å": {"Ge–Ge": 3.82}, "lowest_mixture_of_other_formulas": [{"formula": "Hf3Mn4Ge4", "space_group": "Immm", "share_of_atoms": 0.458, "formation_energy_eV_per_atom": -0.473, "structure_is_by_analogy": true}, {"formula": "Hf5Ge4", "space_group": "Pnma", "share_of_atoms": 0.375, "formation_energy_eV_per_atom": -0.763, "structure_is_from": "the Materials Project"}, {"formula": "Mn", "share_of_atoms": 0.167}], "energy_above_that_mixture_meV_per_atom": -76}, "structure": {"origin_choice": 2, "cell": {"a": 3.817, "c": 6.898}, "sites": [["Hf", "2c", 0.25, 0.25, 0.3442], ["Mn", "2a", 0.75, 0.25, 0], ["Ge", "2c", 0.25, 0.25, 0.7444]], "relaxed_in": "r²SCAN", "before_relaxation": {"source": "a calculated one from the Alexandria database", "space_group": "P4/nmm", "origin_choice": 2, "cell": {"a": 3.764, "c": 6.84}, "sites": [["Hf", "2c", 0.25, 0.25, 0.3433], ["Mn", "2a", 0.75, 0.25, 0], ["Ge", "2c", 0.25, 0.25, 0.7562]]}}, "notes_on_the_results": {"notes": ["The crystal lies 53 meV per atom above another structure of this formula, one from the Materials Project in space group P-62m. That structure has a formation energy of −0.632 eV per atom and 16.6 Å³ per atom, and is listed with 9 atoms in its primitive cell. On its own mesh of k-points, that structure's gap is zero in r²SCAN. The Materials Project or the COD lists a sample in that space group.", "The relaxed crystal is itself among the listed phases, one built by analogy with a form of HfVGe.", "The magnetic order is undecided, since the lowest states are too close to rank with confidence."]}, "run_times": {"relaxation_and_ground_state": ["The learned potential PET-OMat, first guess at the structure, which DFT may not use (6 atoms): 10 s on 4 vCPUs (AMD EPYC).", "r²SCAN single point, 11 runs (spin-polarised): from 8 s (6 atoms, 100 k-points) to 56 s (12 atoms, 200 k-points, light settings) on 4 vCPUs, summing to 6.1 min.", "r²SCAN single point, 7 runs (spin-polarised): from 11 s (12 atoms, 486 k-points) to 29 s (12 atoms, 512 k-points) on 16 vCPUs (AMD EPYC), summing to 2.2 min.", "r²SCAN relaxation, 6 runs (spin-polarised): from 15 s (6 atoms, 384 k-points, 6 steps) to 30 s (12 atoms, 200 k-points, 6 steps) on 16 vCPUs (AMD EPYC), summing to 2.0 min.", "r²SCAN single point with band energies (6 atoms, 810 k-points, bands at 209 k-points, spin-polarised): 12 s on 16 vCPUs (AMD EPYC).", "r²SCAN single point with density of states (6 atoms, 216 k-points, 1,728-point k-mesh for the density of states, spin-polarised): 14 s on 4 vCPUs (AMD EPYC).", "r²SCAN+SOC single point with density of states (6 atoms, 216 k-points, 1,728-point k-mesh for the density of states): 28 s on 16 vCPUs (AMD EPYC).", "Together these used 1.7 vCPU-hours."]}}